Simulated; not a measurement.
{"formula": "CaMn3O(PO4)3", "space_group": "P2_1/m", "property": "electric field gradients and quadrupole couplings", "method": {"name": "r²SCAN+U (U = 1.7 eV on Mn)", "program": "dft", "known_error": "In our tests on 74 crystals, none a known magnet or with a U, 83 quadrupole couplings lay typically 10% from the measured ones, but small ones can be far off, and in four salts with nearly degenerate d orbitals Fe's Mössbauer splittings were mostly 1.6 to 3 times too large."}, "notes": ["The gradients are for atoms at rest. Vzz is the tensor's principal value of largest size. A coupling is the size of eQVzz/h, for the isotope's tabulated quadrupole moment Q (Stone, IAEA, INDC(NDS)-0833, 2021). A site's number counts its element's sites in the structure's order.", "The gradients are those of the magnetic state, whose order, uneven filling of the orbitals or slight distortion can give a site a gradient or an asymmetry that the structure's symmetry forbids. Where it makes a site's atoms differ, the largest is given. An NQR line leaves out the hyperfine field of that order, which would split it.", "The remaining notes are on the crystal's structure and ground state.", "In our tests on oxides, the gap in r²SCAN with a U missed measured ones by 0.5 eV on average, and was about as often too wide as too narrow.", "r²SCAN+U can choose the wrong magnetic order, or give one to a crystal that really has none."], "caution": "Some of these results are doubtful; see the notes after them.", "values": {"sites": {"Ca": {"Vzz_1e21_V_per_m2": -3.44, "asymmetry": 0.51, "isotope": "43Ca", "quadrupole_coupling_size_MHz": 3.39, "highest_NQR_line_MHz": 0.707}, "Mn1": {"Vzz_1e21_V_per_m2": 2.47, "asymmetry": 0.99, "isotope": "55Mn", "quadrupole_coupling_size_MHz": 19.7, "highest_NQR_line_MHz": 5.23}, "Mn2": {"Vzz_1e21_V_per_m2": -3.1, "asymmetry": 0.64, "Vzz_axis": "towards a neighbouring O", "isotope": "55Mn", "quadrupole_coupling_size_MHz": 24.7, "highest_NQR_line_MHz": 6.95}, "Mn3": {"Vzz_1e21_V_per_m2": -3.07, "asymmetry": 0.76, "Vzz_axis": "at 82° to its shortest bond (to O)", "isotope": "55Mn", "quadrupole_coupling_size_MHz": 24.5, "highest_NQR_line_MHz": 6.75}, "P1": {"Vzz_1e21_V_per_m2": -2.31, "asymmetry": 0.5}, "P2": {"Vzz_1e21_V_per_m2": -3.38, "asymmetry": 0.6}, "P3": {"Vzz_1e21_V_per_m2": -1.59, "asymmetry": 0.34}, "O1": {"Vzz_1e21_V_per_m2": 8.69, "asymmetry": 0.33, "isotope": "17O", "quadrupole_coupling_size_MHz": 5.38, "highest_NQR_line_MHz": 1.58}, "O2": {"Vzz_1e21_V_per_m2": -10.5, "asymmetry": 0.18, "isotope": "17O", "quadrupole_coupling_size_MHz": 6.53, "highest_NQR_line_MHz": 1.95}, "O3": {"Vzz_1e21_V_per_m2": 8.6, "asymmetry": 0.86, "isotope": "17O", "quadrupole_coupling_size_MHz": 5.33, "highest_NQR_line_MHz": 1.44}, "O4": {"Vzz_1e21_V_per_m2": 7.49, "asymmetry": 0.49, "isotope": "17O", "quadrupole_coupling_size_MHz": 4.64, "highest_NQR_line_MHz": 1.33}, "O5": {"Vzz_1e21_V_per_m2": 8.82, "asymmetry": 0.8, "isotope": "17O", "quadrupole_coupling_size_MHz": 5.46, "highest_NQR_line_MHz": 1.49}, "O6": {"Vzz_1e21_V_per_m2": 11.2, "asymmetry": 0.07, "isotope": "17O", "quadrupole_coupling_size_MHz": 6.94, "highest_NQR_line_MHz": 2.08}, "O7": {"Vzz_1e21_V_per_m2": 8.06, "asymmetry": 0.22, "isotope": "17O", "quadrupole_coupling_size_MHz": 4.99, "highest_NQR_line_MHz": 1.48}, "O8": {"Vzz_1e21_V_per_m2": 9.09, "asymmetry": 0.8, "isotope": "17O", "quadrupole_coupling_size_MHz": 5.63, "highest_NQR_line_MHz": 1.54}, "O9": {"Vzz_1e21_V_per_m2": 9.72, "asymmetry": 0.6, "isotope": "17O", "quadrupole_coupling_size_MHz": 6.02, "highest_NQR_line_MHz": 1.7}, "O10": {"Vzz_1e21_V_per_m2": 9.44, "asymmetry": 0.82, "isotope": "17O", "quadrupole_coupling_size_MHz": 5.84, "highest_NQR_line_MHz": 1.59}}}, "structure": {"cell": {"a": 7.357, "b": 6.221, "c": 10.271, "beta": 98.58}, "sites": [["Ca", "2e", 0.3386, 0.25, 0.8063], ["Mn", "2a", 0, 0, 0], ["Mn", "2e", 0.3223, 0.25, 0.226], ["Mn", "2e", 0.7662, 0.25, 0.4222], ["P", "2e", 0.2253, 0.25, 0.4947], ["P", "2e", 0.6748, 0.25, 0.1024], ["P", "2e", 0.7645, 0.25, 0.7466], ["O", "2e", 0.0484, 0.25, 0.3988], ["O", "2e", 0.1145, 0.25, 0.0902], ["O", "2e", 0.39, 0.25, 0.4176], ["O", "2e", 0.4907, 0.25, 0.018], ["O", "2e", 0.6312, 0.25, 0.2463], ["O", "2e", 0.8133, 0.25, 0.6084], ["O", "2e", 0.9408, 0.25, 0.8465], ["O", "4f", 0.212, 0.5462, 0.9122], ["O", "4f", 0.2457, 0.0586, 0.594], ["O", "4f", 0.3571, 0.5566, 0.2264]], "relaxed_in": "r²SCAN+U (U = 1.7 eV on Mn)", "starting_structure": "a calculated one from the Materials Project"}, "ground_state": {"method": "r²SCAN+U", "program": "dft", "energy_above_hull_meV_per_atom": 3, "magnetic_order": "ferromagnetic", "kind_of_order_is_decided_in_this_method": false}, "notes_on_the_results": {"notes": ["By Löwdin's projections, Mn1's d orbitals hold 4.97 electrons, and dxy + dx²−y² − (dxz + dyz)/2 − dz² is +0.20, with z along the axis of Vzz; Mn2's d orbitals hold 4.96 electrons, and dxy + dx²−y² − (dxz + dyz)/2 − dz² is +0.02, with z along the axis of Vzz; Mn3's d orbitals hold 4.93 electrons, and dxy + dx²−y² − (dxz + dyz)/2 − dz² is −0.39, with z along the axis of Vzz. These counts move charge from anions to cations, so they compare only between sites with like neighbours, and to about 0.03 electron. A positive imbalance makes Vzz more positive, but uneven p orbitals, which aren't counted, often outweigh it.", "Where the asymmetry is near 1, Vzz's sign and axis say little.", "The remaining notes are on the crystal's structure and ground state.", "The magnetic order is undecided, since the lowest states are too close to rank with confidence.", "The gap depends on the order: in r²SCAN+U and on the same k-points, another state, with opposed spins and no net moment, has a gap that is 0.06 eV wider.", "The electrons with a U may settle in several states, and this is the lowest that a search found in this cell."]}, "run_times": {"this_property": ["r²SCAN+U single point with electric field gradients (40 atoms, 96 k-points, spin-polarised): 83 s on 16 vCPUs (AMD EPYC).", "r²SCAN+U single point (40 atoms, 96 k-points, spin-polarised): 2.2 min on 16 vCPUs (AMD EPYC).", "Together these used 57 vCPU-minutes."]}}